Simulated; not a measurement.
{"formula": "Zr5Fe3", "space_group": "P4/mmm", "property": "Bader charges", "method": {"name": "r²SCAN, with Bader's analysis of the density", "program": "our DFT code", "known_error": "In our tests on over 100 crystals, our DFT code's and VASP's mean charges of an element differed by 0.01 e in the median, and by about 0.3 e at most, in perchlorates, where our DFT code's match a calculation with all the electrons."}, "notes": ["Sites are numbered by element in the order of the structure's list, and are given only where an element's atoms differ by 0.05 e or more.", "A Bader charge is not an oxidation state: in a salt it's usually smaller, and in an alloy it also counts how the atoms share the space.", "Our own script averages the atoms' charges, and gives any maximum of the density on a bond between two like atoms of a non-metal or metalloid to those atoms.", "Electrons between the atoms, as in an electride, count as an atom's unless the density has a maximum there.", "The remaining notes are on the crystal's structure and ground state.", "r²SCAN puts the magnetic metals Cr, Fe and Co too low in energy beside many of their compounds, so one that has been made can seem unstable, most of all where that element is among its competing phases.", "r²SCAN can give a metal moments that are too large, or that the real one lacks, and can choose the wrong order."], "values": {"mean_charges_e": {"Zr": 0.8, "Fe": -1.33}, "charges_of_unlike_sites_e": {"Zr1": 1.22, "Zr2": 0.72, "Zr3": 0.68, "Fe1": -1.37, "Fe2": -1.31}, "mean_basin_volumes_Å3": {"Zr": 17.7, "Fe": 19.2}, "electrons_outside_the_atoms_per_formula_unit": 0.02}, "structure": {"cell": {"a": 3.228, "c": 14.031}, "sites": [["Zr", "1a", 0, 0, 0], ["Zr", "2g", 0, 0, 0.2254], ["Zr", "2h", 0.5, 0.5, 0.3878], ["Fe", "1b", 0, 0, 0.5], ["Fe", "2h", 0.5, 0.5, 0.1164]], "relaxed_in": "r²SCAN", "starting_structure": "a guess, made by putting other elements into a known structure and scaling its cell"}, "ground_state": {"method": "r²SCAN", "program": "our DFT code", "energy_above_hull_meV_per_atom": 115, "magnetic_order": "ferrimagnetic"}, "notes_on_the_results": {"notes": ["The density has maxima away from the nuclei, whose 0.02 electrons per formula unit belong to no atom."]}, "run_times": {"this_property": ["Our DFT code, r²SCAN single point with Bader charges (8 atoms, 676 k-points, spin-polarised): 96 s on 4 vCPUs (AMD EPYC)."]}}